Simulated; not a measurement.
{"conductor": "NbAs (TaAs type)", "space_group": "I4_1md (109)", "shape": "a free-standing wire along [110]", "atoms_in_the_bare_cut's_repeat": "Nb18As18", "nominal_diameter_nm_at_r²SCAN's_lattice": 1.29, "series": ["The wires of NbAs (TaAs type) along [110]", "Conductors' bare wires of about 1.25 nm in diameter"], "about": "The ballistic conductance counts the channels that are open along the current, with the atoms at rest. It's the most that this perfect periodic structure could pass, with ideal contacts, and isn't a resistivity: a real line conducts far less once it's longer than a mean free path, and roughness can scatter its surface's states most.", "method": "Plane-wave PAW DFT in VASP, in r²SCAN, PBEsol, RPBE and PBEsol+SOC, at 450 eV, with the datasets As and Nb_pv, about 11 Å of vacuum and no dipole correction. The structure is r²SCAN's, and in PBEsol and RPBE it's scaled evenly to that method's own bulk volume, without being relaxed again. PBEsol+SOC adds spin–orbit coupling to PBEsol's converged potential, without further self-consistency. The self-consistent run, which gives the work function, has a Gaussian smearing of 0.06 eV, and k-points that span 60 Å or more. In its fixed potential we took the bands and their slopes at 51 k-points in r²SCAN, on a mesh that is 3 times as fine near the Fermi level. Our own script then continued each level linearly across its cell of that mesh, found the chemical potential at 300 K, and averaged the number of open channels over the electrons' energies. The bulk's values are calculated likewise, along the same direction, with our tests' finer mesh and shorter step, which may still leave them a few per cent too high. The nominal diameter and cross-section are those of a cylinder that holds the conductor's atoms at the bulk's mean volume for an atom. The excess energy is at 0 K, over as much of the bulk crystal as its atoms make. 1 fΩ m² is 10⁻¹⁵ Ω m², and one quantum is 77.5 µS.", "structure_found_by": "Of the round cuts of about this diameter through the crystal, we took the one that breaks the fewest bonds for its girth and keeps near the formula, by a count of bonds and not by DFT. It keeps r²SCAN's bulk lattice along its axis, in the shortest repeat. PBEsol relaxed all its atoms, both as cut and from a shaken start with no symmetry. The shaken one ended no lower, to within 10 meV, so r²SCAN then relaxed the other. Longer repeats and other packings weren't searched, so it needn't be the lowest form, and a real wire might reconstruct or break up. r²SCAN's relaxation has 0.1 eV of smearing, and k-points that span 40 Å or more. With those it also tried a start with parallel moments and one with mixed signs. No moment of 0.1 μB stayed that lowers the cell by 3 meV, so the final runs start with no spin.", "tests": "Our sums gave free electrons' exact conductance within 1% in one, two and three dimensions, but they can miscount at a node or a small gap, usually upwards, unless the mesh there is very fine. Several metals' bulk conductances are within about 1% of those that a second code, our DFT code, gave by another method, and CoSi's and CuAl2's within 3%. A finer mesh moved most tested bulks' by at most about 1%. In six wires, of Cu, Ru, Mo, NiAl, CoSi and NbAs, a cutoff of 600 eV, 5 Å more vacuum or denser k-points in the self-consistent run moved r²SCAN's conductance by at most 1.3%, its excess energy by 0.2% and its work function by 0.09 eV (2%). Two other settings matter more. ", "lab_check": "The conductance hasn't been checked against measurements. The work functions missed our check, on 24 clean faces of ten elements, in films of 1.5 nm or more, against Derry, Kern and Worth's recommended values (as arXiv:1902.07811 quotes them). On average r²SCAN's were 0.28 eV (5.9%) off, PBEsol's 0.20 eV (4.2%) and RPBE's 0.41 eV (8.7%), mostly too low, where our mark was 5%. Their changes between faces were 38 to 43% off, against a mark of 35%, though about 89% had the right sign.", "doubts": ["Some of these results are doubtful; see the notes after them."], "results": {"r²SCAN": {"ballistic_conductance_along": {"[110]": {"in_quanta_of_2e2_over_h": 5.01, "per_area_of_the_cross_section_per_fOhm_m2": 0.298, "the_bulk's_per_fOhm_m2": 0.0521, "over_the_bulk's": 5.72, "quanta_with_the_chemical_potential_shifted_by_eV": {"-0.2": 5.81, "-0.1": 5.87, "+0.1": 4.18, "+0.2": 4.03}, "conductivity_over_the_bulk's_if_all_states_had_one_lifetime": 3.26}}, "density_of_states_at_the_chemical_potential_per_eV_and_atom_of_the_conductor": 0.44, "the_bulk's_density_of_states": 0.0445, "work_function_eV": 4.48, "excess_energy_eV_per_atom": 0.498, "excess_energy_per_nominal_surface_J_m2": 1.45}, "PBEsol": {"lengths_scaled_by": 0.9915, "ballistic_conductance_along": {"[110]": {"in_quanta_of_2e2_over_h": 4.9, "per_area_of_the_cross_section_per_fOhm_m2": 0.297, "the_bulk's_per_fOhm_m2": 0.0565, "over_the_bulk's": 5.25, "quanta_with_the_chemical_potential_shifted_by_eV": {"-0.2": 5.56, "-0.1": 5.45, "+0.1": 4.02, "+0.2": 4.19}, "conductivity_over_the_bulk's_if_all_states_had_one_lifetime": 2.84}}, "density_of_states_at_the_chemical_potential_per_eV_and_atom_of_the_conductor": 0.502, "the_bulk's_density_of_states": 0.0483, "work_function_eV": 4.5, "excess_energy_eV_per_atom": 0.549, "excess_energy_per_nominal_surface_J_m2": 1.62}, "RPBE": {"lengths_scaled_by": 1.0074, "ballistic_conductance_along": {"[110]": {"in_quanta_of_2e2_over_h": 5.01, "per_area_of_the_cross_section_per_fOhm_m2": 0.294, "the_bulk's_per_fOhm_m2": 0.0556, "over_the_bulk's": 5.28, "quanta_with_the_chemical_potential_shifted_by_eV": {"-0.2": 5.73, "-0.1": 5.84, "+0.1": 4.12, "+0.2": 3.97}, "conductivity_over_the_bulk's_if_all_states_had_one_lifetime": 2.98}}, "density_of_states_at_the_chemical_potential_per_eV_and_atom_of_the_conductor": 0.508, "the_bulk's_density_of_states": 0.0529, "work_function_eV": 4.32, "excess_energy_eV_per_atom": 0.404, "excess_energy_per_nominal_surface_J_m2": 1.16}, "PBEsol+SOC": {"lengths_scaled_by": 0.9915, "ballistic_conductance_along": {"[110]": {"in_quanta_of_2e2_over_h": 4.9, "per_area_of_the_cross_section_per_fOhm_m2": 0.297, "the_bulk's_per_fOhm_m2": 0.0474, "over_the_bulk's": 6.26, "quanta_with_the_chemical_potential_shifted_by_eV": {"-0.2": 5.61, "-0.1": 5.46, "+0.1": 4.03, "+0.2": 4.11}, "conductivity_over_the_bulk's_if_all_states_had_one_lifetime": 3.68}}, "density_of_states_at_the_chemical_potential_per_eV_and_atom_of_the_conductor": 0.503, "the_bulk's_density_of_states": 0.0473}}, "agreement_on_the_conductance_per_area": {"[110]": {"range_across_methods_as_percent_of_their_mean": 1, "it_is": "above the bulk's in every method"}}, "inside_the_wire": {"about": "In r²SCAN. The shares of the conductance along [110] weigh each state by its projections on the atoms' spheres, which favour d orbitals.", "a_bond_joins_atoms_of_the_ideal_cut_within_A": 3.16, "percent_of_the_bulk's_bonds_lost": 18, "mean_change_in_a_bond's_length_percent": 3.2, "widest_distance_across_between_nuclei_A": 12.0, "percent_of_atoms_that_lost_a_bond": 56, "percent_of_the_conductance_on_those": 68}, "structure_in_r²SCAN": {"repeat_A": [[4.9062, 0.0, 0.0]], "currents'_directions": {"[110]": [1.0, 0.0, 0.0]}, "atoms_A": [["As", 2.237, 5.024, 9.326], ["Nb", 0.968, 6.286, 11.216], ["Nb", -0.22, 5.097, 8.396], ["As", 3.404, 6.41, 12.265], ["As", -0.276, 7.502, 9.306], ["Nb", 3.436, 3.906, 11.421], ["Nb", 2.172, 7.605, 8.356], ["As", 0.988, 3.977, 12.373], ["As", -0.117, 2.797, 9.57], ["Nb", 3.347, 8.873, 11.15], ["Nb", 2.319, 2.322, 8.791], ["As", 0.927, 8.651, 12.069], ["As", 2.196, 7.319, 5.569], ["Nb", 2.153, 5.27, 14.294], ["As", 4.654, 4.841, 5.668], ["Nb", -0.313, 7.801, 14.13], ["As", 2.098, 10.322, 9.184], ["Nb", 1.013, 1.517, 11.479], ["Nb", -0.339, 9.867, 8.454], ["As", 3.519, 1.432, 12.53], ["Nb", 4.644, 7.375, 6.562], ["As", -0.286, 5.401, 15.302], ["As", 4.603, 10.129, 5.872], ["Nb", -0.31, 3.04, 14.391], ["Nb", 2.204, 4.885, 6.666], ["As", 2.155, 7.851, 15.157], ["As", 2.227, -0.173, 9.594], ["Nb", 0.742, 11.037, 11.458], ["Nb", 2.155, 9.676, 6.583], ["As", 2.108, 2.546, 14.969], ["As", 2.238, 2.143, 6.17], ["Nb", 2.142, 10.059, 13.834], ["Nb", -0.203, 0.379, 9.003], ["As", 3.206, 11.607, 11.809], ["Nb", 4.705, 2.506, 6.934], ["As", -0.266, 10.719, 14.272]]}, "notes_on_the_results": {"doubts": ["An atom moved by 1.9 Å from the ideal cut, so this has partly rebuilt itself, and may no longer have the named faces or the crystal's packing."]}, "run_times": ["r²SCAN relaxation of a bulk crystal, in VASP, 2 runs (4 atoms): 49 to 277 s each on 16 vCPUs (AMD EPYC).", "r²SCAN bands of a bulk crystal, in VASP (4 atoms): 8,225 s on 32 vCPUs (AMD EPYC).", "PBEsol relaxation of a bulk crystal, in VASP, 2 runs (4 atoms): 22 to 97 s each on 16 vCPUs (AMD EPYC, Intel Xeon).", "PBEsol bands of a bulk crystal, in VASP (4 atoms): 2,937 s on 32 vCPUs (AMD EPYC).", "RPBE relaxation of a bulk crystal, in VASP, 2 runs (4 atoms): 27 to 112 s each on 16 vCPUs (AMD EPYC, Intel Xeon).", "RPBE bands of a bulk crystal, in VASP (4 atoms): 5,113 s on 32 vCPUs (AMD EPYC).", "PBEsol bands with spin–orbit coupling of a bulk crystal, in VASP (4 atoms): 16,429 s on 32 vCPUs (AMD EPYC).", "PBEsol relaxation of a wire, in VASP, which ended unfinished, 6 runs (36 atoms): 3,773 to 9,918 s each on 32 vCPUs (AMD EPYC, Intel Xeon).", "PBEsol relaxation of a wire, in VASP, 2 runs (36 atoms): 624 to 811 s each on 32 vCPUs (AMD EPYC, Intel Xeon).", "r²SCAN relaxation of a wire, in VASP (36 atoms): 5,468 s on 32 vCPUs (Intel Xeon).", "r²SCAN single point of a wire, in VASP, 2 runs (36 atoms): 1,699 to 2,832 s each on 32 vCPUs (Intel Xeon).", "r²SCAN bands of a wire, in VASP (36 atoms): 5,144 s on 32 vCPUs (AMD EPYC).", "r²SCAN single point of a bulk crystal, in VASP (4 atoms): 190 s on 16 vCPUs (AMD EPYC).", "PBEsol bands of a wire, in VASP (36 atoms): 3,637 s on 32 vCPUs (Intel Xeon).", "PBEsol single point of a bulk crystal, in VASP (4 atoms): 62 s on 16 vCPUs (AMD EPYC).", "RPBE bands of a wire, in VASP (36 atoms): 6,117 s on 32 vCPUs (Intel Xeon).", "RPBE single point of a bulk crystal, in VASP (4 atoms): 64 s on 16 vCPUs (AMD EPYC).", "PBEsol bands with spin–orbit coupling of a wire, in VASP (36 atoms): 16,437 s on 32 vCPUs (AMD EPYC)."]}